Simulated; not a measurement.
{"formula": "Co2InBr8", "space_group": "C2/m", "property": "Bader charges", "method": {"name": "r²SCAN+U+rVV10 (U = 2.3 eV on Co), with Bader's analysis of the density", "program": "our DFT code", "known_error": "In our tests on over 100 crystals, our DFT code's and VASP's mean charges of an element differed by 0.01 e in the median, and by about 0.3 e at most, in perchlorates, where our DFT code's match a calculation with all the electrons."}, "notes": ["Sites are numbered by element in the order of the structure's list, and are given only where an element's atoms differ by 0.05 e or more.", "A Bader charge is not an oxidation state: in a salt it's usually smaller, and in an alloy it also counts how the atoms share the space.", "Our own script averages the atoms' charges, and gives any maximum of the density on a bond between two like atoms of a non-metal or metalloid to those atoms.", "The remaining notes are on the crystal's structure and ground state.", "In our tests on five chlorides and bromides, the gap in r²SCAN with a U was up to 1.5 eV too narrow.", "r²SCAN+U+rVV10 can choose the wrong magnetic order, or give one to a crystal that really has none."], "caution": "The crystal's structure or ground state is in some doubt; see the notes after the results.", "structure": {"cell": {"a": 13.932, "b": 7.251, "c": 6.431, "beta": 92.6}, "sites": [["Co", "4i", 0.169, 0, 0.609], ["In", "2a", 0, 0, 0], ["Br", "4i", 0.1723, 0, 0.2376], ["Br", "4i", 0.3298, 0, 0.7265], ["Br", "8j", 0.0773, 0.2502, 0.756]], "relaxed_in": "r²SCAN+U+rVV10 (U = 2.3 eV on Co)", "starting_structure": "a calculated one from the Alexandria database"}, "values": {"mean_charges_e": {"Co": 1.09, "In": 1.51, "Br": -0.46}, "charges_of_unlike_sites_e": {"Br1": -0.45, "Br2": -0.41, "Br3": -0.5}, "mean_basin_volumes_Å3": {"Co": 13.5, "In": 15.4, "Br": 35.2}}, "ground_state": {"method": "r²SCAN+U+rVV10", "program": "our DFT code", "energy_above_hull_meV_per_atom": 117, "magnetic_order": "antiferromagnetic"}, "notes_on_the_results": {"notes": ["The remaining notes are on the crystal's structure and ground state.", "The crystal's relaxation moved far from the starting structure.", "In its magnetic order, a distortion strains the crystal by up to 0.7% and shifts atoms by up to 0.06 Å, which is averaged out in the structure that is given."]}, "run_times": {"this_property": ["Our DFT code, r²SCAN+U+rVV10 single point with Bader charges (22 atoms, 192 k-points, spin-polarised): 3.8 min on 16 vCPUs (Intel Xeon)."]}}